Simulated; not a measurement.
{"formula": "Ag3CrCl2F6", "space_group": "C2/m", "property": "electric field gradients and quadrupole couplings", "method": {"name": "r²SCAN+U (U = 1 eV on Cr)", "program": "dft", "known_error": "In our tests on 74 crystals, none a known magnet or with a U, 83 quadrupole couplings lay typically 10% from the measured ones, but small ones can be far off, and in four salts with nearly degenerate d orbitals Fe's Mössbauer splittings were mostly 1.6 to 3 times too large."}, "notes": ["The gradients are for atoms at rest. Vzz is the tensor's principal value of largest size. A coupling is the size of eQVzz/h, for the isotope's tabulated quadrupole moment Q (Stone, IAEA, INDC(NDS)-0833, 2021). A site's number counts its element's sites in the structure's order.", "The gradients are those of the magnetic state, whose order, uneven filling of the orbitals or slight distortion can give a site a gradient or an asymmetry that the structure's symmetry forbids. Where it makes a site's atoms differ, the largest is given. An NQR line leaves out the hyperfine field of that order, which would split it.", "The remaining notes are on the crystal's structure and ground state.", "r²SCAN+U can choose the wrong magnetic order, or give one to a crystal that really has none."], "caution": "Some of these results are doubtful; see the notes after them.", "values": {"sites": {"Ag1": {"Vzz_1e21_V_per_m2": 3.83, "asymmetry": 0.37}, "Ag2": {"Vzz_1e21_V_per_m2": 2.68, "asymmetry": 0.52}, "Cr": {"Vzz_1e21_V_per_m2": -2.38, "asymmetry": 0.14, "isotope": "53Cr", "quadrupole_coupling_size_MHz": 8.63, "highest_NQR_line_MHz": 4.33}, "Cl": {"Vzz_1e21_V_per_m2": 12.1, "asymmetry": 0.84, "Vzz_axis": "at 43° to its shortest bond (to Ag)", "isotope": "35Cl", "quadrupole_coupling_size_MHz": 23.9, "highest_NQR_line_MHz": 13.3}, "F1": {"Vzz_1e21_V_per_m2": 6.66, "asymmetry": 0.06}, "F2": {"Vzz_1e21_V_per_m2": -9.2, "asymmetry": 0.74}}}, "structure": {"cell": {"a": 12.359, "b": 6.329, "c": 4.849, "beta": 91.97}, "sites": [["Ag", "2a", 0, 0, 0], ["Ag", "4f", 0.25, 0.25, 0.5], ["Cr", "2d", 0, 0.5, 0.5], ["Cl", "4i", 0.1882, 0, 0.845], ["F", "4i", 0.3771, 0, 0.2766], ["F", "8j", 0.0667, 0.2867, 0.2977]], "relaxed_in": "r²SCAN+U (U = 1 eV on Cr)", "starting_structure": "a calculated one from the Alexandria database"}, "ground_state": {"method": "r²SCAN+U", "program": "dft", "energy_above_hull_meV_per_atom": 18, "magnetic_order": "ferrimagnetic"}, "notes_on_the_results": {"notes": ["By Löwdin's projections, Cl's p orbital along the axis of Vzz holds 1.71 electrons, and the two across it 1.86 each on average. These counts move charge from anions to cations, so they compare only between sites with like neighbours, and to about 0.03 electron. In our tests an imbalance of under 0.2 electron followed the gradient poorly.", "At Ag1, Ag2, Cr, F1 and F2, a coarser mesh of k-points may change the gradient by up to a quarter, or by 0.04 × 10²¹ V/m² where it is small.", "Where the asymmetry is near 1, Vzz's sign and axis say little.", "The remaining notes are on the crystal's structure and ground state.", "The electrons with a U may settle in several states, and this is the lowest that a search found in this cell.", "The crystal comes out as a metal with its U, which suits insulators: a U favours moments, and an order of charges or orbitals that would open a gap can be missed."]}, "run_times": {"this_property": ["r²SCAN+U single point with electric field gradients, 2 runs (12 atoms, spin-polarised): 68 s (448 k-points) and 1.7 min (1,008 k-points) on 16 vCPUs (Intel Xeon).", "r²SCAN+U single point (12 atoms, 480 k-points, spin-polarised): 83 s on 16 vCPUs (Intel Xeon).", "Together these used 67 vCPU-minutes."]}}